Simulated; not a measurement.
{"formula": "CaZr2Zn3", "space_group": "P4/mmm", "property": "plasma frequency and Fermi velocity", "method": {"name": "r²SCAN", "program": "The DFT code and BoltzTraP2 26.3.1", "known_error": "In our tests on 28 metals, its plasma frequencies missed the measured ones by 13% in the median and were mostly too high, most of all in the magnets Fe and FeSn, at 1.7 and 2.6 times the measured."}, "notes": ["BoltzTraP2 interpolated the bands from 180 irreducible k-points. The sums over the Fermi surface are at 300 K, without spin–orbit coupling. The plasma frequency is Drude's, unscreened. All electrons are taken to have one mean free path λ, which isn't calculated. Correlations that make electrons heavier are left out."], "structure": {"cell": {"a": 3.417, "c": 10.263}, "sites": [["Ca", "1a", 0, 0, 0], ["Zr", "2g", 0, 0, 0.3407], ["Zn", "1d", 0.5, 0.5, 0.5], ["Zn", "2h", 0.5, 0.5, 0.1972]], "relaxed_in": "r²SCAN", "starting_structure": "a calculated one from the Alexandria database"}, "values": {"plasma_frequency_eV": 2.73, "rms_fermi_velocity_1e5_m_per_s": 4.13, "resistivity_times_mean_free_path_1e-16_ohm_m2": 28.6, "lowest_plasma_frequency_eV": 1.83, "highest_plasma_frequency_eV": 3.08, "resistivity_times_mean_free_path_along_best_axis_1e-16_ohm_m2": 22.9, "resistivity_times_mean_free_path_along_worst_axis_1e-16_ohm_m2": 56.3}, "ground_state": {"method": "r²SCAN", "program": "dft", "energy_above_hull_meV_per_atom": 36, "magnetic_order": "none"}, "notes_on_the_results": {"notes": ["The plasma frequency is 3.08 eV in the ab plane and 1.83 along c, with a root mean square of 2.73. On their own k-mesh, these sums have 0.33 states per eV and atom at the Fermi level.", "The resistivity times λ is 22.9 × 10⁻¹⁶ Ω m² in the ab plane and 56.3 along c, with a harmonic mean of 28.6."]}, "run_times": {"this_property": ["r²SCAN single point with band energies, 2 runs (6 atoms, 384 k-points): 10 s (bands at 180 k-points) and 11 s (bands at 72 k-points) on 4 vCPUs.", "r²SCAN single point with band energies (6 atoms, 384 k-points, bands at 320 k-points): 8 s on 16 vCPUs (AMD EPYC).", "BoltzTraP2, band interpolation and Boltzmann transport, 2 runs (6 atoms, 5 bands): 2 s (72 irreducible k-points) and 3 s (180 irreducible k-points) on 4 vCPUs (AMD EPYC).", "Together these used 3.9 vCPU-minutes."]}}